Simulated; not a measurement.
{"material": "Pb(111) on ZnF₂(110) (rutile structure)", "family": "metal films on oxides and halides", "design": {"metal": "Pb(111)", "substrate": "ZnF2(110)"}, "interface": "Pb(111) on ZnF₂(110) (rutile structure)", "metal_structure": "fcc", "model": "A clean film on a clean face, at 0 K. It is strained to a common cell with at least six of its atoms to a layer, and never to a smaller one or a multiple of that, even where the two lattices match, so it usually meets the face at many different sites. The work of adhesion is the work to part them, or twice the metal's surface energy if that is less. The contact angle follows from it by the Young–Dupré equation.", "method": "r²SCAN+rVV10 with PAW at 450 eV, in the DFT code. The learned potential PET-MAD searched for the face's reconstruction and the film's placing, and DFT relaxed the lowest that it found, with the ceramic's lower half held and the film's outer layers rigid. There is no dipole correction. Each material's crystal and surface energy, and an insulator's band edges, were calculated once beforehand, and aren't among this design's timed runs.", "check_against_measurements": {"summary": "The work of adhesion was compared with published wetting, mostly read at second hand (Harding 1970, Ogino 1973, Li 1992, Gladkikh 2015, and others). Nearly all is of liquid drops, whose works were divided by 0.78, the median ratio of the liquids' measured tensions to the calculated surface energies. On 46 pairs, changes were 0.73 J/m² off, against 0.84 for predicting none, but changes of substrate alone were no better than predicting none, and Fe, Co and Ni on silica came out about 1 J/m² too low. So the least change is supported only for a change of metal. A single contact angle, fitted to all pairs, does better, at 0.60. Pairs that reacted in the laboratory were left out, though some are allowed here, such as Ti on MgO. The angle was not scored, and the height and the barrier are unchecked. Three pairs that were found later, on Y₂O₃ and BaTiO₃, were missed by 0.4 to 0.6 J/m², and leave those figures nearly as they are. Only 16 of the listed crystals were compared, so the rest are unchecked, as are films of Sb, Bi and compounds.", "properties": {"work of adhesion": {"bar": "missed, with an error in a change of 0.73 J/m² where at most 0.45 was allowed, and 73% of signs right where 80% were needed", "least_change_taken_as_resolved": "0.8 J/m²"}}, "failed": {"a work of adhesion's change between two substrates": "an error in a change of 0.68 J/m², against a bar of 0.45 and 0.60 for predicting no change"}}, "known_limit": "The work to part is the strained film's, while the metal's surface energy is the unstrained one. The contact angle, the cap on the work of adhesion and any interface energy therefore mix the two, and may be biased where the strain changes the film's area by over 5%, as it does in this cell. The size of that bias wasn't calculated.", "warnings": ["A barrier below about 1 eV may be no barrier at all, since r²SCAN's Fermi level stops near its own conduction edge, which lies up to 0.8 eV below HSE06's."], "work_of_adhesion_J_per_m2": 0.42, "work_to_part_J_per_m2": 0.42, "work_to_part_before_sides_relax_J_per_m2": 0.52, "work_to_part_by_PET_MAD_J_per_m2": 0.38, "given_back_as_sides_relax_J_per_m2": {"film": 0.02, "ceramic": 0.07}, "contact_angle_degrees": 95, "metal_surface_energy_J_per_m2": 0.47, "ceramic_surface_energy_mean_of_both_faces_J_per_m2": 0.74, "first_layer_above_highest_ceramic_atom_angstrom": 2.32, "first_layer_to_nearest_ceramic_atom": {"Pb–F": {"least_angstrom": 2.53, "mean_angstrom": 3.01, "film_atoms": 11, "film_atoms_near_the_least": 6, "near_means_within_angstrom": 0.35}, "Pb–Zn": {"least_angstrom": 3.4, "mean_angstrom": 3.78, "film_atoms": 11, "film_atoms_near_the_least": 5, "near_means_within_angstrom": 0.35}}, "in_the_top_angstrom_of_a_cell_of_the_bare_face": "1 F", "area_angstrom2": 123.9, "film_principal_strains": [0.0312, 0.0279], "angle_as_laid_between_film_shortest_in_plane_bond_and_face_shortest_repeat_degrees": 30.1, "k_mesh": [4, 2, 1], "electron_barrier_with_HSE06_edges_eV": 0.6, "ceramic_HSE06_gap_on_its_mesh_eV": 6.19, "barrier_range_over_the_middle_atoms_eV": 1.01, "barrier_definition": "The bulk's HSE06 conduction edge, lined up on the electrostatic potential at the slab's middle atoms, less the slab's r²SCAN+rVV10 Fermi level. The range is the span of those atoms' line-ups. That span is between single sites of a thin, relaxed slab, and isn't the mean's error. In 173 test designs the innermost atoms alone moved the mean by at most about 0.25 eV.", "bulk_HSE06_and_r2SCAN_edges_seconds_on_16_CPUs": 20, "crystals": ["ZnF₂ is indexed in P42/mnm, with a = 4.683 Å, c = 3.118 Å, as DFT relaxed it. It started from the Crystallography Open Database's entry 2103615, which PET-MAD relaxed first."], "structure_relaxed_by_PET_MAD": {"cell_angstrom": [[0.0, -6.237, 0.0], [19.868, -3.118, 0.0], [0.0, 0.0, 31.36]], "elements": ["F", "F", "F", "F", "F", "F", "F", "F", "F", "F", "F", "F", "F", "F", "F", "F", "F", "F", "Zn", "Zn", "Zn", "Zn", "Zn", "Zn", "Zn", "Zn", "Zn", "Zn", "Zn", "Zn", "F", "F", "F", "F", "F", "F", "F", "F", "F", "F", "F", "F", "F", "F", "F", "F", "F", "F", "F", "F", "F", "F", "F", "F", "Zn", "Zn", "Zn", "Zn", "Zn", "Zn", "Zn", "Zn", "Zn", "Zn", "Zn", "Zn", "F", "F", "F", "F", "F", "F", "F", "F", "F", "F", "F", "F", "F", "F", "F", "F", "F", "F", "F", "F", "F", "F", "F", "F", "Zn", "Zn", "Zn", "Zn", "Zn", "Zn", "Zn", "Zn", "Zn", "Zn", "Zn", "Zn", "F", "F", "F", "F", "F", "F", "Pb", "Pb", "Pb", "Pb", "Pb", "Pb", "Pb", "Pb", "Pb", "Pb", "Pb", "Pb", "Pb", "Pb", "Pb", "Pb", "Pb", "Pb", "Pb", "Pb", "Pb", "Pb", "Pb", "Pb", "Pb", "Pb", "Pb", "Pb", "Pb", "Pb", "Pb", "Pb", "Pb", "Pb", "Pb", "Pb", "Pb", "Pb", "Pb", "Pb", "Pb", "Pb", "Pb", "Pb"], "positions_angstrom": [[9.934, -6.24, 5.5], [3.311, -6.24, 5.5], [9.934, -3.122, 5.5], [3.311, -3.122, 5.5], [16.556, -6.24, 5.5], [16.556, -3.122, 5.5], [7.85, -4.679, 6.632], [1.227, -4.679, 6.632], [7.85, -1.56, 6.632], [1.227, -1.56, 6.632], [14.473, -4.679, 6.632], [14.473, -7.797, 6.632], [12.017, -4.679, 6.632], [5.394, -4.679, 6.632], [12.017, -7.797, 6.632], [5.394, -1.56, 6.632], [18.64, -4.679, 6.632], [18.64, -7.797, 6.632], [13.245, -6.238, 6.827], [6.622, -6.238, 6.827], [13.245, -3.12, 6.827], [6.622, -3.12, 6.827], [19.867, -6.238, 6.827], [19.867, -3.12, 6.827], [9.934, -4.68, 6.641], [3.311, -4.68, 6.641], [9.934, -1.562, 6.641], [3.311, -1.562, 6.641], [16.556, -4.68, 6.641], [16.556, -7.799, 6.641], [9.934, -6.238, 8.071], [3.312, -6.238, 8.071], [9.934, -3.12, 8.071], [3.312, -3.12, 8.071], [16.557, -6.238, 8.071], [16.557, -3.12, 8.071], [13.245, -6.237, 8.789], [6.622, -6.237, 8.789], [13.245, -3.119, 8.789], [6.622, -3.119, 8.789], [19.867, -6.237, 8.789], [19.867, -3.119, 8.789], [11.24, -4.678, 10.085], [4.617, -4.678, 10.085], [11.24, -7.796, 10.085], [4.617, -1.559, 10.085], [17.862, -4.678, 10.085], [17.862, -7.796, 10.085], [8.628, -4.678, 10.085], [2.005, -4.678, 10.085], [8.628, -1.559, 10.085], [2.005, -1.559, 10.085], [15.251, -4.678, 10.085], [15.251, -7.796, 10.085], [9.934, -6.237, 10.085], [3.311, -6.237, 10.085], [9.934, -3.118, 10.085], [3.311, -3.118, 10.085], [16.557, -6.237, 10.085], [16.557, -3.118, 10.085], [13.245, -4.678, 10.085], [6.623, -4.678, 10.085], [13.245, -7.796, 10.085], [6.623, -1.559, 10.085], [0.0, -1.559, 10.085], [0.0, -4.678, 10.085], [13.242, -6.236, 11.442], [6.619, -6.237, 11.44], [13.244, -3.118, 11.442], [6.622, -3.118, 11.442], [-0.002, -3.119, 11.442], [-0.002, 0.0, 11.438], [9.939, -6.23, 12.164], [3.316, -6.233, 12.165], [9.934, -3.111, 12.165], [3.315, -3.113, 12.17], [16.558, -6.232, 12.169], [16.556, -3.114, 12.164], [7.865, -4.676, 13.641], [1.244, -4.674, 13.634], [7.867, -1.546, 13.634], [1.243, -1.554, 13.637], [14.488, -4.677, 13.648], [14.49, -7.787, 13.636], [12.006, -4.665, 13.638], [5.383, -4.669, 13.64], [12.007, -7.794, 13.648], [5.384, -1.557, 13.651], [18.628, -4.67, 13.636], [18.63, -7.793, 13.643], [13.241, -6.23, 13.385], [6.618, -6.23, 13.383], [13.256, -3.112, 13.385], [6.631, -3.111, 13.386], [19.869, -6.231, 13.386], [19.872, -3.113, 13.38], [9.937, -4.667, 13.496], [3.314, -4.678, 13.5], [9.936, -1.546, 13.496], [3.314, -1.544, 13.502], [16.559, -4.663, 13.5], [16.56, -7.794, 13.499], [9.939, -6.224, 14.752], [3.312, -6.228, 14.766], [9.929, -3.106, 14.75], [3.306, -3.113, 14.75], [16.566, -6.23, 14.749], [16.559, -3.11, 14.762], [14.369, -9.178, 17.337], [12.571, -12.303, 17.364], [10.766, -9.19, 17.287], [17.974, -9.176, 17.273], [16.187, -12.298, 17.323], [21.607, -9.174, 17.28], [19.794, -12.314, 17.351], [25.213, -15.407, 17.315], [23.407, -12.294, 17.328], [28.826, -15.433, 17.284], [27.011, -12.318, 17.363], [14.332, -11.241, 20.032], [12.592, -8.133, 20.021], [10.738, -11.269, 20.015], [18.005, -11.243, 20.016], [16.19, -8.164, 20.015], [21.564, -11.241, 20.017], [19.792, -14.379, 19.993], [25.247, -11.236, 20.028], [23.386, -14.406, 20.01], [28.827, -11.267, 20.014], [26.989, -14.378, 20.013], [14.361, -13.331, 23.0], [12.555, -10.212, 23.0], [10.749, -7.094, 23.0], [17.974, -13.331, 23.0], [16.167, -10.212, 23.0], [21.586, -13.331, 23.0], [19.78, -10.212, 23.0], [25.198, -13.331, 23.0], [23.392, -10.212, 23.0], [28.81, -13.331, 23.0], [27.004, -10.212, 23.0], [14.361, -9.173, 25.86], [12.555, -12.291, 25.86], [10.749, -9.173, 25.86], [17.974, -9.173, 25.86], [16.167, -12.291, 25.86], [21.586, -9.173, 25.86], [19.78, -12.291, 25.86], [25.198, -15.41, 25.86], [23.392, -12.291, 25.86], [28.811, -15.41, 25.86], [27.004, -12.291, 25.86]]}, "structure_relaxed_by_DFT": {"cell_angstrom": [[0.0, -6.237, 0.0], [19.868, -3.118, 0.0], [0.0, 0.0, 31.36]], "elements": ["F", "F", "F", "F", "F", "F", "F", "F", "F", "F", "F", "F", "F", "F", "F", "F", "F", "F", "Zn", "Zn", "Zn", "Zn", "Zn", "Zn", "Zn", "Zn", "Zn", "Zn", "Zn", "Zn", "F", "F", "F", "F", "F", "F", "F", "F", "F", "F", "F", "F", "F", "F", "F", "F", "F", "F", "F", "F", "F", "F", "F", "F", "Zn", "Zn", "Zn", "Zn", "Zn", "Zn", "Zn", "Zn", "Zn", "Zn", "Zn", "Zn", "F", "F", "F", "F", "F", "F", "F", "F", "F", "F", "F", "F", "F", "F", "F", "F", "F", "F", "F", "F", "F", "F", "F", "F", "Zn", "Zn", "Zn", "Zn", "Zn", "Zn", "Zn", "Zn", "Zn", "Zn", "Zn", "Zn", "F", "F", "F", "F", "F", "F", "Pb", "Pb", "Pb", "Pb", "Pb", "Pb", "Pb", "Pb", "Pb", "Pb", "Pb", "Pb", "Pb", "Pb", "Pb", "Pb", "Pb", "Pb", "Pb", "Pb", "Pb", "Pb", "Pb", "Pb", "Pb", "Pb", "Pb", "Pb", "Pb", "Pb", "Pb", "Pb", "Pb", "Pb", "Pb", "Pb", "Pb", "Pb", "Pb", "Pb", "Pb", "Pb", "Pb", "Pb"], "positions_angstrom": [[9.934, -6.24, 5.5], [3.311, -6.24, 5.5], [9.934, -3.122, 5.5], [3.311, -3.122, 5.5], [16.556, -6.24, 5.5], [16.556, -3.122, 5.5], [7.85, -4.679, 6.632], [1.227, -4.679, 6.632], [7.85, -1.56, 6.632], [1.227, -1.56, 6.632], [14.473, -4.679, 6.632], [14.473, -7.797, 6.632], [12.017, -4.679, 6.632], [5.394, -4.679, 6.632], [12.017, -7.797, 6.632], [5.394, -1.56, 6.632], [18.64, -4.679, 6.632], [18.64, -7.797, 6.632], [13.245, -6.238, 6.827], [6.622, -6.238, 6.827], [13.245, -3.12, 6.827], [6.622, -3.12, 6.827], [19.867, -6.238, 6.827], [19.867, -3.12, 6.827], [9.934, -4.68, 6.641], [3.311, -4.68, 6.641], [9.934, -1.562, 6.641], [3.311, -1.562, 6.641], [16.556, -4.68, 6.641], [16.556, -7.799, 6.641], [9.934, -6.238, 8.071], [3.312, -6.238, 8.071], [9.934, -3.12, 8.071], [3.312, -3.12, 8.071], [16.557, -6.238, 8.071], [16.557, -3.12, 8.071], [13.245, -6.237, 8.789], [6.622, -6.237, 8.789], [13.245, -3.119, 8.789], [6.622, -3.119, 8.789], [19.867, -6.237, 8.789], [19.867, -3.119, 8.789], [11.24, -4.678, 10.085], [4.617, -4.678, 10.085], [11.24, -7.796, 10.085], [4.617, -1.559, 10.085], [17.862, -4.678, 10.085], [17.862, -7.796, 10.085], [8.628, -4.678, 10.085], [2.005, -4.678, 10.085], [8.628, -1.559, 10.085], [2.005, -1.559, 10.085], [15.251, -4.678, 10.085], [15.251, -7.796, 10.085], [9.934, -6.237, 10.085], [3.311, -6.237, 10.085], [9.934, -3.118, 10.085], [3.311, -3.118, 10.085], [16.557, -6.237, 10.085], [16.557, -3.118, 10.085], [13.245, -4.678, 10.085], [6.623, -4.678, 10.085], [13.245, -7.796, 10.085], [6.623, -1.559, 10.085], [0.0, -1.559, 10.085], [0.0, -4.678, 10.085], [13.233, -6.236, 11.412], [6.612, -6.236, 11.394], [13.259, -3.118, 11.4], [6.632, -3.118, 11.416], [-0.002, -3.118, 11.421], [0.003, 0.001, 11.388], [9.94, -6.234, 12.074], [3.315, -6.234, 12.073], [9.928, -3.116, 12.074], [3.31, -3.116, 12.071], [16.557, -6.234, 12.073], [16.549, -3.116, 12.073], [7.882, -4.704, 13.482], [1.26, -4.685, 13.48], [7.884, -1.527, 13.474], [1.261, -1.546, 13.476], [14.505, -4.695, 13.486], [14.506, -7.774, 13.479], [11.982, -4.645, 13.474], [5.36, -4.665, 13.478], [11.984, -7.823, 13.481], [5.361, -1.566, 13.483], [18.606, -4.655, 13.473], [18.606, -7.814, 13.479], [13.21, -6.234, 13.441], [6.596, -6.234, 13.405], [13.278, -3.116, 13.415], [6.649, -3.115, 13.451], [19.86, -6.234, 13.463], [19.874, -3.117, 13.393], [9.933, -4.674, 13.418], [3.31, -4.681, 13.415], [9.934, -1.553, 13.418], [3.311, -1.546, 13.415], [16.556, -4.666, 13.416], [16.556, -7.798, 13.416], [10.003, -6.232, 14.625], [3.33, -6.231, 14.634], [9.858, -3.113, 14.618], [3.282, -3.113, 14.6], [16.613, -6.231, 14.605], [16.512, -3.114, 14.631], [14.281, -9.224, 16.88], [12.607, -12.337, 16.861], [10.847, -9.243, 17.046], [18.05, -9.226, 16.964], [16.059, -12.405, 17.094], [21.492, -9.245, 16.938], [19.774, -12.331, 16.855], [25.243, -15.459, 16.9], [23.412, -12.381, 17.117], [28.676, -15.52, 17.013], [26.918, -12.339, 16.856], [14.29, -11.206, 19.645], [12.654, -8.086, 19.615], [10.724, -11.352, 19.646], [17.996, -11.298, 19.632], [16.217, -8.254, 19.687], [21.567, -11.267, 19.662], [19.811, -14.328, 19.598], [25.293, -11.233, 19.64], [23.391, -14.498, 19.682], [28.857, -11.332, 19.667], [26.96, -14.319, 19.609], [14.379, -13.32, 22.501], [12.572, -10.202, 22.501], [10.766, -7.083, 22.501], [17.991, -13.32, 22.501], [16.185, -10.202, 22.501], [21.603, -13.32, 22.501], [19.797, -10.202, 22.501], [25.216, -13.32, 22.501], [23.409, -10.202, 22.501], [28.828, -13.32, 22.501], [27.022, -10.202, 22.501], [14.379, -9.162, 25.361], [12.572, -12.281, 25.361], [10.766, -9.162, 25.361], [17.991, -9.162, 25.361], [16.185, -12.281, 25.361], [21.603, -9.162, 25.361], [19.797, -12.281, 25.361], [25.216, -15.399, 25.361], [23.41, -12.281, 25.361], [28.828, -15.399, 25.361], [27.022, -12.281, 25.361]]}, "run_times": ["search of a film's placings with PET-MAD (152 atoms): 61 s on 16 vCPUs (AMD EPYC).", "r²SCAN+rVV10 relaxation of a slab, 5 runs (44 to 152 atoms): 69 to 843 s each on 16 vCPUs (AMD EPYC, Intel Xeon).", "r²SCAN+rVV10 levels of a slab (152 atoms): 127 s on 16 vCPUs (AMD EPYC)."]}